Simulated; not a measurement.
{"film": "amorphous InGaZnO₄ of low density (4.75 g/cm³)", "defect": "one added H", "method": "Plane-wave PAW DFT in VASP 6.6.1, with the potentials In_d, Ga_d_GW, Zn, O and H, at 450 eV, in a periodic amorphous cell of about 72 metal atoms, made self-consistent at the one k-point (¼, ¼, ¼). Each run begins with a rough one in PBEsol, which in a charged cell gives a BRMIX warning, as it starts from neutral atoms. Every run is a single point at a structure that r²SCAN relaxed in our DFT code, in a cell that a learned potential had quenched. A defect's structure is a minimum from a search about one site. It needn't be the lowest there, nor its charge the stable one. The cell has one defect for about 100 O, and a uniform background cancels any charge. Its O are matched to the perfect film's by the least movement, which also names any vacant site, and a distance from the defect is from the nearest of that site and its H. r²SCAN and LAK are meta-GGAs, and HSE06 is a screened hybrid. A shift is a core electron's binding energy, as XPS sees it, less its element's mean in the perfect cell. An initial-state shift has no hole, and is that of the depth of r²SCAN's 1s level, for the metals too. A shift with the hole comes from the cost in total energy of taking an electron from one atom's O 1s, In 3d, Ga 2p or Zn 2p shell and out of the cell, while the valence electrons relax, without spin, and the atoms and the other core electrons are held. That cost less the 1s level's depth is set against its mean over eight O, or two atoms of that metal, drawn at random from the perfect cell, and the difference is added to the initial-state shift. A defect's cell is aligned with the perfect one on the levels of the half of the atoms that lie furthest from the defect. The atoms described are any hydroxyl's O, the nearest metal to any H on metal and, where electrons are trapped, the nearby metal or pair of metals whose spheres gain most s electrons in r²SCAN. Beside an H, those must also match the metals that hold the electrons in our DFT code. If that leaves no O or no metal, the most changed one is added, which is that within 4 Å whose 1s level the defect moves most, up or down. In, Ga and Zn count as bonded to O within 2.65, 2.35 and 2.5 Å, and to H within 2.45, 2.2 and 2.25, and H to O within 1.3.", "film's_making": "The film is modelled by 8 cubic, periodic and stoichiometric cells of 168 atoms, with no surface and no hydrogen of their own. A learned potential cooled each from a melt, at 10 K/ps from 1,900 to 700 K, in a swollen box that it then released, which left it less dense, with wider voids. r²SCAN relaxed the cells to zero pressure, though a cube keeps a shear stress of about 1 GPa, and aged them: it put a vacancy (neutral, and +2) or a proton at each O, or a hydride beside each metal atom, relaxed, undid that and relaxed again, and kept any form that was over 0.04 eV lower with no O–O or metal–metal bond. A wider search can still find lower ones. A sputtered or ALD film isn't made so, and its structure may differ.", "known_errors": "An initial-state shift can have the wrong sign beside a defect: in our first 450 or so defects, r²SCAN's hole added 0.4 to 1.0 eV at a hydroxyl, and took 0.3 to 1.0 eV from a metal with trapped electrons, 0.2 ± 0.1 from a hydride's metal and 0.1 ± 0.2 from an O beside a vacancy. Beside a charged defect that was alone, with no free carriers, the shifts would be roughly 0.2 eV higher for each positive charge and lower for each negative one, which can be 100% of them, and that isn't added. The few drawn atoms leave the zero of the shifts with a hole unsure by about 0.04 eV, or 8% of a shift of 0.5 eV. In five defects' cells, a cutoff of 600 eV or four k-points moved r²SCAN's shifts by at most 0.01 eV, or 2% of their mean size. Between gases, such shifts were within about 5% of those of PySCF with all electrons, though each metal had only two or three gases. No larger cell was tried, and no second code has repeated a film.", "lab_check": "Against hydroxyls' measured O 1s shifts in eight crystalline hydroxides and oxyhydroxides, r²SCAN's were 14% (0.16 eV) off on average, mostly too small, which passes our bar of 25%. LAK's and HSE06's were 12% off. In amorphous InGaZnO₄, ZnGa₂O₄ and ZnAl₂O₄, seven separations of O 1s from a metal's line, less the same in that metal's own oxide, were 92% (0.23 eV) off in r²SCAN, which misses that bar, though the sources themselves scatter by 0.1 to 0.3 eV. The shifts of metal–metal bonds in GaSe and InSe had the right sign and were 33% too small, but are too few for a test. No shift at a vacancy or a hydride was checked.", "series": "XPS shifts: added H atoms in amorphous InGaZnO₄ of low density (4.75 g/cm³)", "cell": {"name": "cell 7, site 124", "atoms_with_no_defect": "In24 Ga24 Zn24 O96", "side_Å": 13.74, "film's_density_g/cm³": 4.75}, "charge": "−1", "hydrogen_is": "a hydroxyl", "atoms_within_4_Å_of_the_defect_or_described_below,_by_their_numbers_in_this_cell,_xyz_in_Å": "H 168: 0.00 0.00 0.00; O 109: 0.51 0.78 -0.27; O 126: -1.50 -0.99 -1.28; In 0: -0.77 1.58 -1.84; Zn 70: 1.66 1.46 1.37; In 12: 2.18 0.01 -1.68; Zn 71: -0.11 -2.45 -1.29; Zn 66: -2.09 -1.78 0.53; O 137: 1.85 -2.09 -1.40; O 124: 0.58 0.57 -3.05; O 162: -0.59 -3.04 0.65; O 128: -2.44 -0.43 2.00; O 156: -2.11 2.35 -0.48; O 164: 3.12 0.72 0.02; In 15: -2.66 1.49 1.29; Ga 29: 1.27 -0.20 3.18; O 150: 2.37 -1.63 2.58; O 83: -0.04 -1.52 3.61; In 5: 0.90 -3.12 2.25", "about_this_form": ["A wider search in r²SCAN has since found a lower form at this site and charge.", "Its H is bonded as at charge +1, and metals nearby trap the two further electrons. Except in Ga-rich films with no In, such forms nearly always lie over their site's form at +1 in HSE06, even with the Fermi level at the conduction edge.", "The film doesn't go back once this defect is undone, so its changes include a lasting rearrangement."], "atoms": [{"line": "O 1s of atom 109", "is": "a hydroxyl's O", "neighbours_(and_how_many_O_each_metal_has)": "Zn at 2.12 Å (3 O), In at 2.18 Å (5 O), In at 2.32 Å (5 O); H at 0.967 Å", "from_the_defect_Å": 0.97, "in_the_perfect_film": "Zn at 1.82 Å (3 O), In at 2.07 Å (6 O), In at 2.12 Å (5 O)", "moved_from_there_Å": 0.25, "initial-state_shift_in_r²SCAN_eV": 0.96, "of_which_the_change_from_the_perfect_film_eV": 1.3, "shift_with_the_hole_eV": {"r²SCAN": 1.45, "LAK": 1.56, "HSE06": 1.47}}, {"line": "Ga 2p of atom 29", "is": "a metal with a share of the trapped electrons", "neighbours": "O at 1.89, 1.90 and 1.91 Å; nearest metal Zn at 2.49 Å", "from_the_defect_Å": 3.44, "in_the_perfect_film": "O at 1.81, 1.83, 1.94 and 1.97 Å; nearest metal Zn at 2.87 Å", "moved_from_there_Å": 0.62, "s_electrons_gained_in_r²SCAN": 0.09, "initial-state_shift_in_r²SCAN_eV": -0.49, "of_which_the_change_from_the_perfect_film_eV": -0.86, "shift_with_the_hole_eV": {"r²SCAN": -1.06, "LAK": -1.07, "HSE06": -1.18}}], "other_atoms_within_4_Å": {"columns": "the atom (and its neighbours), its distance from the defect in Å, its initial-state shift in r²SCAN, and the change in that from the perfect film, in eV", "rows": ["O 126 (InZn2, was In2Zn2) 2.21 0.29 0.10", "In 0 (5 O, was 6 O) 2.55 0.25 0.50", "Zn 70 (3 O) 2.60 0.28 -0.54", "In 12 (5 O) 2.76 0.79 0.28", "Zn 71 (4 O) 2.77 0.33 0.15", "Zn 66 (4 O) 2.80 0.28 0.11", "O 137 (In2Zn2) 3.12 0.71 0.19", "O 124 (In3Ga) 3.16 0.56 0.57", "O 162 (In2Zn2) 3.16 0.12 0.03", "O 128 (InZn3) 3.18 0.62 -0.15", "O 156 (In3Ga) 3.19 -0.16 0.14", "O 164 (InGaZn, was InGaZn2) 3.20 0.02 -0.26", "In 15 (4 O) 3.32 0.42 -0.02", "O 150 (InGaZn) 3.87 -0.65 -0.62", "O 83 (In2GaZn) 3.92 -0.52 -0.47", "In 5 (5 O) 3.96 -0.36 -0.20"]}, "initial-state_shifts_in_r²SCAN_of_the_cell's_95_O_other_than_a_hydroxyl's": {"mean_change_from_the_perfect_film_of_the_9_within_4_Å_eV": -0.05, "greatest_eV": {"here": 0.83, "at_the_same_sites_in_the_perfect_film": 0.76}, "number_over_+0.8_eV": {"here": 1, "at_the_same_sites_in_the_perfect_film": 0}}, "rough_addition_to_the_shifts_beside_the_defect_if_it_were_alone,_with_no_background_or_free_carriers,_as_a_point_charge_in_the_film's_calculated_static_permittivity_eV": -0.32, "mean_seconds_for_one_hole_on_16_vCPUs,_with_the_last_two_starting_from_r²SCAN's_orbitals": {"the start in PBEsol": 300, "r²SCAN": 532, "LAK": 642, "HSE06": 3178}, "run_times": ["r²SCAN ground state, with core levels and field gradients, in VASP, 2 runs (168 to 169 atoms): 891 to 931 s each on 16 vCPUs (AMD EPYC).", "single points with a core hole in r²SCAN, then LAK, then HSE06, in VASP, 2 runs (169 atoms): 4,550 to 4,756 s each on 16 vCPUs (AMD EPYC).", "LAK ground state, with core levels and field gradients, in VASP (169 atoms): 984 s on 16 vCPUs (AMD EPYC).", "HSE06 ground state, with core levels and field gradients, in VASP (169 atoms): 3,242 s on 16 vCPUs (AMD EPYC)."]}